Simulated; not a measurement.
{"formula": "Hf3Te4", "space_group": "C2/m", "property": "plasma frequency and Fermi velocity", "method": {"name": "r²SCAN+rVV10", "program": "The DFT code and BoltzTraP2 26.3.1", "known_error": "In our tests on 28 metals, its plasma frequencies missed the measured ones by 13% in the median and were mostly too high, most of all in the magnets Fe and FeSn, at 1.7 and 2.6 times the measured."}, "notes": ["BoltzTraP2 interpolated the bands from 814 irreducible k-points. The sums over the Fermi surface are at 300 K, without spin–orbit coupling. The plasma frequency is Drude's, unscreened. All electrons are taken to have one mean free path λ, which isn't calculated. Correlations that make electrons heavier are left out."], "caution": "The crystal's structure or ground state is in some doubt; see the notes after the results.", "values": {"plasma_frequency_eV": 2.27, "rms_fermi_velocity_1e5_m_per_s": 3.6, "resistivity_times_mean_free_path_1e-16_ohm_m2": 36.9, "lowest_plasma_frequency_eV": 1.56, "highest_plasma_frequency_eV": 2.62, "resistivity_times_mean_free_path_along_best_axis_1e-16_ohm_m2": 27.9, "resistivity_times_mean_free_path_along_worst_axis_1e-16_ohm_m2": 71.4}, "structure": {"cell": {"a": 14.946, "b": 3.885, "c": 7.227, "beta": 118.86}, "sites": [["Hf", "2a", 0, 0, 0], ["Hf", "4i", 0.2488, 0, 0.3065], ["Te", "4i", 0.1014, 0, 0.4494], ["Te", "4i", 0.3629, 0, 0.0393]], "relaxed_in": "r²SCAN+rVV10", "starting_structure": "a calculated one from the Alexandria database"}, "ground_state": {"method": "r²SCAN+rVV10", "program": "dft", "energy_above_hull_meV_per_atom": 21, "magnetic_order": "none"}, "notes_on_the_results": {"notes": ["The plasma frequency is 2.62 eV along b, 2.48 at 24° from the normal to the ab plane and 1.56 at 5° from [10−1], with a root mean square of 2.27. On their own k-mesh, these sums have 0.40 states per eV and atom at the Fermi level.", "The resistivity times λ is 27.9 × 10⁻¹⁶ Ω m² along b, 31.8 at 26° from the normal to the ab plane and 71.4 at 7° from [10−1], with a harmonic mean of 36.9.", "The remaining notes are on the crystal's structure and ground state.", "Another structure of this formula, one from OQMD in space group P6_3/m, lies 6 meV per atom below the crystal."]}, "run_times": {"this_property": ["r²SCAN+rVV10 single point with band energies, 5 runs (7 atoms, 240 k-points): from 10 s (bands at 112 k-points) to 25 s (bands at 814 k-points) on 16 vCPUs (AMD EPYC), summing to 83 s.", "BoltzTraP2, band interpolation and Boltzmann transport, 3 runs (7 atoms, 4 bands): from 2 s (112 irreducible k-points) to 4 s (814 irreducible k-points) on 4 vCPUs (AMD EPYC), summing to 9 s.", "Together these used 23 vCPU-minutes."]}}